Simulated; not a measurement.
{"formula": "Ca3WO6", "space_group": "P2_1/c", "property": "point defect", "of": {"defect": "O vacancy", "site": ["O", "4e", 0.1658, 0.1755, 0.4496]}, "method": {"name": "DD-RSH-CAM supercell at one k-point, with the atoms relaxed from where r²SCAN left them after a search in PBEsol, and corrected for its size, with r²SCAN's changes of energy in a larger supercell of 200 atoms", "program": "VASP 6.6.1, with our DFT code for the band gap and the permittivities, and pydefect 0.10.1 for the correction", "known_error": "Seven anion vacancies' levels were 0.2 eV from measured ones on average; those tests had no larger supercell and no relaxation in the hybrid."}, "notes": ["VASP then relaxed the perfect cell and three of the defect's structures in DD-RSH-CAM, on the same lattice. The perfect cell's atoms moved by up to 0.02 Å, which gained 0.29 eV, and the defect's structures were given the same moves beforehand. The valence-band top is the perfect cell's highest level, moved by r²SCAN's step from its k-point to the true top. The gap of 6.18 eV is DD-RSH-CAM's by our DFT code on r²SCAN's structure, plus the 0.14 eV by which relaxing widened it at the cell's k-point. These values leave out spin–orbit coupling, which narrows the ground state's gap by 0.07 eV. DD-RSH-CAM's share of exact exchange falls from 100% at short range to 25% at long range, which is the inverse of the crystal's electronic permittivity, and is half way between at 0.3 Å. Where a band edge is made of d levels whose shell isn't full, DD-RSH-CAM's gap can be far too wide: by 1 to 3 eV in the monoxides from MnO to NiO (Liu et al., 2020, J. Phys.: Condens. Matter 32, 015502). In our tests it is 0.7 eV too wide in TiO₂, whose shell is empty, and in LiCoO₂, whose cobalt has no moment, it is 6.5 eV where HSE06 gives 4.2.", "Only the nearest neighbours are listed, so longer bonds may be left out. An element's sites are numbered in the order in which the structure lists them.", "The remaining notes are on the crystal's structure and ground state.", "A real form can lie above another if it is made at high pressure or temperature. DFT can also misrank two forms, as r²SCAN puts rutile above anatase, and hcp Co above bcc.", "In a wide-gap oxide of Ti, V, Nb, Ta, Mo or W, the gap in r²SCAN is typically 0 to 15% below the measured edge of absorption, by our tests."], "caution": "Some of these results are doubtful; see the notes after them.", "structure": {"cell": {"a": 5.527, "b": 5.814, "c": 9.693, "beta": 124.47}, "sites": [["Ca", "2a", 0, 0, 0], ["Ca", "4e", 0.2265, 0.0586, 0.7431], ["W", "2d", 0.5, 0, 0.5], ["O", "4e", 0.1658, 0.1755, 0.4496], ["O", "4e", 0.2609, 0.7251, 0.4279], ["O", "4e", 0.3912, 0.0545, 0.2753]], "relaxed_in": "r²SCAN", "starting_structure": "a measured one from the Crystallography Open Database"}, "values": {"host_band_gap_eV": 6.18, "stable_charges": [2, 1, 0], "further_charges_may_be_stable": true, "transition_levels": [{"charges": "+2/+1", "above_valence_band_eV": 4.82, "below_conduction_band_eV": 1.36}, {"charges": "+1/0", "above_valence_band_eV": 4.88, "below_conduction_band_eV": 1.3}], "capture_of_a_carrier": {"charge_before": 1, "captures": "hole", "zero_phonon_line_eV": 4.82, "relaxation_energy_eV": 1.59, "mean_phonon_energy_meV": 52, "huang_rhys_factor": null, "classical_barrier_to_nonradiative_capture_eV": 1.65, "emission_peak_if_radiative_eV": 3.23, "emission_width_at_300_K_eV": 0.77}}, "ground_state": {"method": "r²SCAN", "program": "our DFT code", "energy_above_hull_meV_per_atom": 8, "magnetic_order": "none"}, "notes_on_the_results": {"notes": ["Charges from +2 to 0 were calculated, in a supercell of 80 atoms whose images lie 11.1 Å apart. There, at one mean-value k-point, away from Γ, VASP relaxed 19 defect structures with PBEsol, and then, with r²SCAN, the best at each charge that the defect held. A relaxation stops, often at its first step in the second functional, once it is predicted to gain under 4 meV more in the first or 8 meV in the second, and that gain is counted. One that runs out of steps may have up to 50 meV left. The size correction (after Kumagai and Oba) uses a static permittivity of 19 to 33 by axis. Each of three sites of O had its own search through the charges. The numbers here are for the site O1, on which the defect costs least in r²SCAN, to within 0.1 eV, in mid-gap.", "With r²SCAN, VASP also relaxed the states that are stable or nearly so in a larger supercell, of 200 atoms whose images lie 14.8 Å apart, and corrected them likewise. That changed their energies by +0.02 eV at +2, −0.04 eV at +1 and −0.02 eV at 0. DD-RSH-CAM wasn't run in that cell, and its energies at those charges are given the same changes.", "As the Fermi level rises through the gap, the defect's charge goes from +2 to +1, then 0. (+2/+1) lies 4.82 eV above the valence-band top and 1.36 eV below the conduction-band bottom. (+1/0) lies 4.88 eV above the valence-band top and 1.30 eV below the conduction-band bottom. No negative state was found to be stable in the gap.", "Counting from the valence-band top, the study from r²SCAN's energies, in HSE06's gap of 4.7 eV, has (+2/+1) at 3.78 eV; (+1/0) at 4.06 eV. That puts (+2/+1) 0.90 eV and (+1/0) 0.62 eV below HSE06's conduction-band bottom.", "At a charge of +2, one O atom nearby moves 1.5 Å, to lie between two empty sites, and then has 1 W at 1.85 Å. At a charge of +1, with one unpaired electron and 53% of the atoms' spin on one W, its nearest W (at first 1.90 Å away) moves about 0.1 Å outwards, and its nearest Ca (at first 2.28 Å away) moves about 0.05 Å outwards. At a charge of 0, its nearest W (at first 1.90 Å away) moves by under 0.05 Å on average, and its nearest Ca (at first 2.28 Å away) moves by under 0.05 Å on average.", "The defect's own relaxation in DD-RSH-CAM gained 0.04 eV at +2, 0.05 eV at +1 and 0.05 eV at 0.", "At a charge of +1 the defect can capture a hole from the valence-band top, which frees 4.82 eV. The atoms then move, by 7.1 amu^½ Å in mass-weighted distance, and give 1.59 eV to phonons, so the emission peaks at 3.23 eV. Of that relaxation, 0.38 eV is the correction for the cell's size, mostly for the ions' polarisation beyond it. The motion and its forces are only those within the cell. By the forces that set off that motion, the phonons' mean energy is 52 meV, and so the Huang–Rhys factor is 30. That makes the band 0.68 eV wide at half its height in the cold, and 0.77 eV at 300 K. The two states' parabolas cross 1.6 eV up, which is the classical barrier to capture without light. Any error in DD-RSH-CAM's gap passes into these energies. Stiff modes rule the phonons' mean energy, and far softer ones the atoms' motion, so that Huang–Rhys factor can't be trusted. This hybrid's light wasn't checked against measurement.", "No run was made at a negative charge, since the search stops where PBEsol shows no level of the defect's own for more electrons, so such a state isn't ruled out.", "The levels on the other sites are only for information, and are from r²SCAN's energies in the first supercell, counted from HSE06's valence-band top. On O2 it costs 0.11 eV more in mid-gap, and has (+2/+1) at 3.65 eV; (+1/0) at 4.05 eV. On O3 it costs 0.22 eV more in mid-gap, and has (+2/+1) at 3.55 eV; (+1/0) at 4.13 eV. Another site is within 0.1 eV of the cheapest somewhere in the gap, and its deepest level may differ from the reported site's by over 0.25 eV, so the real crystal may have both sites' levels.", "The charge +1 is stable by only 0.03 eV, which is within this method's error, so it may not be stable at all.", "The remaining notes are on the crystal's structure and ground state.", "The crystal lies 8 meV per atom above another structure of this formula, one from the Materials Project in space group R-3."]}, "run_times": {"this_property": ["Our DFT code, r²SCAN DFPT permittivity and Born charges with their ground state (20 atoms, 36 k-points, further k-points of its own for the field's response): 19 s on 16 vCPUs (AMD EPYC).", "Our DFT code, RPA@r²SCAN dielectric matrix at one q-point with its ground state (20 atoms, 2 k-points, 1,071 empty bands, 150 eV screening cutoff): 13 s on 16 vCPUs (AMD EPYC).", "Our DFT code, DD-RSH-CAM single point (20 atoms, 24 k-points): 35 s on 16 vCPUs (AMD EPYC 9R45).", "Our DFT code, DD-RSH-CAM's screened stand-in single point with band energies (20 atoms, 24 k-points, bands at 6 k-points): 1.8 min on 16 vCPUs (AMD EPYC).", "Our DFT code, r²SCAN single point (20 atoms, 36 k-points): 11 s on 4 vCPUs (Intel Xeon Platinum 8488C).", "Our DFT code, HSE06 single point with band energies (20 atoms, 24 k-points, bands at 6 k-points): 92 s on 16 vCPUs (Intel Xeon).", "Our DFT code, r²SCAN single point with band energies (20 atoms, 72 k-points, bands at 4 k-points): 17 s on 4 vCPUs (Intel Xeon).", "Our DFT code, r²SCAN DFPT Γ-point phonons, permittivity and Born charges with their ground state (20 atoms, 36 k-points, further k-points of its own for the field's response): 55 s on 16 vCPUs (AMD EPYC).", "pydefect, finite-size charge corrections, 24 runs: 1 to 3 s each on 4 vCPUs (AMD EPYC), summing to 49 s.", "Its runs, timed or not, include those on the perfect crystal, and the semilocal search for the defect's structures."]}}